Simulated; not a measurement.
{"formula": "BaPdSi2", "space_group": "Cmcm", "property": "Bader charges", "method": {"name": "r²SCAN, with Bader's analysis of the density", "program": "our DFT code", "known_error": "In our tests on over 100 crystals, our DFT code's and VASP's mean charges of an element differed by 0.01 e in the median, and by about 0.3 e at most, in perchlorates, where our DFT code's match a calculation with all the electrons."}, "notes": ["Sites are numbered by element in the order of the structure's list, and are given only where an element's atoms differ by 0.05 e or more.", "A Bader charge is not an oxidation state: in a salt it's usually smaller, and in an alloy it also counts how the atoms share the space.", "Our own script averages the atoms' charges, and gives any maximum of the density on a bond between two like atoms of a non-metal or metalloid to those atoms.", "Electrons between the atoms, as in an electride, count as an atom's unless the density has a maximum there."], "structure": {"cell": {"a": 4.682, "b": 18.111, "c": 4.172}, "sites": [["Ba", "4c", 0, 0.1068, 0.25], ["Pd", "4c", 0, 0.3181, 0.25], ["Si", "4c", 0, 0.4629, 0.25], ["Si", "4c", 0, 0.7505, 0.25]], "relaxed_in": "r²SCAN", "starting_structure": "a guess, made by putting other elements into a known structure and scaling its cell"}, "values": {"mean_charges_e": {"Ba": 1.23, "Pd": -0.91, "Si": -0.16}, "charges_of_unlike_sites_e": {"Si1": -0.57, "Si2": 0.25}, "mean_basin_volumes_Å3": {"Ba": 24.8, "Pd": 21.8, "Si": 20.9}}, "ground_state": {"method": "r²SCAN", "program": "our DFT code", "energy_above_hull_meV_per_atom": 106, "magnetic_order": "none"}, "notes_on_the_results": {"notes": ["The remaining notes are on the crystal's structure and ground state.", "Another structure of this formula, one from OQMD in space group Pmmn, lies 86 meV per atom below the crystal."]}, "run_times": {"this_property": ["Our DFT code, r²SCAN single point with Bader charges (8 atoms, 512 k-points): 27 s on 4 vCPUs (Intel Xeon)."]}}